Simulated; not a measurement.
{"formula": "Rb2AgGdCl6", "space_group": "Fm-3m", "property": "relaxed structure and formation energy", "method": {"name": "r²SCAN+rVV10", "program": "dft"}, "notes": ["A learned potential took the relaxation's first steps, and DFT finished it. No distortion of lower symmetry was looked for, except any that an order of spins or orbitals brings, so the crystal may be unstable against one.", "The hull is built from a list of measured and predicted phases of these elements, in the same method. Most of those were relaxed by a learned potential and then loosely by DFT, which in a few left the potential's cell as it was.", "In our tests the cohesive energies of 22 transition metals missed by 0.4 eV per atom on average, and a compound carries its elements' errors in proportion.", "Our list of phases has no other structure of this formula, so none was compared.", "The relaxed crystal is itself among the listed phases, one from the Materials Project.", "The gap of a halide in r²SCAN+rVV10 is typically 25 to 35% too narrow, by our tests.", "r²SCAN+rVV10 can choose the wrong magnetic order, or give one to a crystal that really has none."], "caution": "Some of these results are doubtful; see the notes after them.", "structure": {"cell": {"a": 10.606}, "sites": [["Rb", "8c", 0.25, 0.25, 0.25], ["Ag", "4a", 0, 0, 0], ["Gd", "4b", 0.5, 0.5, 0.5], ["Cl", "24e", 0.2515, 0, 0]], "relaxed_in": "r²SCAN+rVV10", "before_relaxation": {"source": "a calculated one from the Materials Project", "space_group": "Fm-3m", "cell": {"a": 10.821}, "sites": [["Rb", "8c", 0.25, 0.25, 0.25], ["Ag", "4a", 0, 0, 0], ["Gd", "4b", 0.5, 0.5, 0.5], ["Cl", "24e", 0.2537, 0, 0]]}}, "values": {"formation_energy_eV_per_atom": -2.143, "energy_above_hull_meV_per_atom": 42, "cohesive_energy_eV_per_atom": 3.84, "band_gap_eV": 3.13, "gap_is_direct": false, "least_direct_gap_eV": 3.18, "density_g_per_cm3": 3.61, "volume_Å3_per_atom": 29.83, "magnetic_order": "ferromagnetic", "kind_of_order_is_decided_in_this_method": false, "net_moment_μB_per_formula_unit": 7.0, "dimensions_of_bonding": 3, "is_polar": false, "nearest_neighbours_Å": {"Gd–Cl": 2.64, "Ag–Cl": 2.67, "Rb–Cl": 3.75}, "neighbours": {"Rb": "12 Cl at 3.75 Å [RbCl₁₂ cuboctahedron]", "Ag": "6 Cl at 2.67 Å [AgCl₆ octahedron]", "Gd": "6 Cl at 2.64 Å [GdCl₆ octahedron]", "Cl": "1 Gd at 2.64 Å, 1 Ag at 2.67 Å and 4 Rb at 3.75 Å"}, "lowest_mixture_of_other_formulas": [{"formula": "Rb2GdCl5", "space_group": "Pnma", "share_of_atoms": 0.8, "formation_energy_eV_per_atom": -2.562, "structure_is_from": "the Materials Project"}, {"formula": "AgCl", "space_group": "Fm-3m", "share_of_atoms": 0.2, "formation_energy_eV_per_atom": -0.673, "structure_is_from": "the Materials Project"}], "energy_above_that_mixture_meV_per_atom": 42}, "notes_on_the_results": {"notes": ["Another state ties with parallel spins, which are shown by convention.", "Through its 6 Cl, Ag shares corners with 6 Gd. Through its 6 Cl, Gd shares corners with 6 Ag. That count leaves out Rb.", "The formation energy is relative to bcc Rb, fcc Ag, ferromagnetic hcp Gd and Cl₂ molecules.", "The magnetic order is undecided, since the lowest states are too close to rank with confidence. The spins lie 7.5 Å or more apart and hardly couple, so they would be paramagnetic at all but the lowest temperatures.", "The band gap runs from the top of the valence bands at L in the majority spin to the bottom of the conduction bands at Γ in the other. The least direct gap within one spin lies at L."], "on_the_method": {"known_error": "On compounds with a large volume per atom in our tests, it missed measured formation enthalpies by 0.06 eV per atom and volumes by 1.7% on average. Its competing phases and elements may have used any of our builds. Put on one zero, their energies agreed within 0.13 meV per atom in nine of ten, but about one magnetic run in fifty ended in another state."}}, "run_times": {"relaxation_and_ground_state": ["r²SCAN+rVV10 single point, 5 runs (10 atoms, spin-polarised): from 8 s (3×3×3 k-mesh, light settings) to 18 s (4×4×4 k-mesh, light settings) on 4 vCPUs (Intel Xeon), summing to 65 s.", "r²SCAN+rVV10 single point, 3 runs (20 atoms, spin-polarised): from 13 s (32 k-points, light settings) to 41 s (64 k-points) on 16 vCPUs (Intel Xeon), summing to 68 s.", "r²SCAN+rVV10 relaxation (10 atoms, 3×3×3 k-mesh, spin-polarised, 5 steps): 25 s on 4 vCPUs (AMD EPYC 7R13).", "r²SCAN+rVV10 single point with band energies, 2 runs (10 atoms, 128 k-points, spin-polarised): 17 s (bands at 20 k-points) and 31 s (bands at 5 k-points) on 4 vCPUs.", "Together these used 27 vCPU-minutes."]}}